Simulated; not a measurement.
{"formula": "LuCuW2O8", "space_group": "P2/c", "property": "band gap under pressure", "method": {"name": "r²SCAN, from cells of slightly less and more volume with the shape and atoms relaxed, at 0 K", "program": "dft", "known_error": "In our tests of r²SCAN on nine mostly stiff crystals without moments, the gap's dE/d ln V was on average 1.0 eV from the measured one and its dE/dP 7 meV per GPa, though a soft crystal's error per GPa can be many times that."}, "notes": ["The slopes leave out spin–orbit coupling, which can change them.", "The remaining notes are on the crystal's structure and ground state.", "r²SCAN binds monovalent Cu in oxides too weakly against divalent Cu and the metal, by about 0.1 eV for each Cu atom in our test against measurement. So it makes Cu₂O unstable against CuO and Cu, though the real one is stable.", "r²SCAN puts Cu's and Ag's filled d levels too high, so such a compound's gap is typically 0.8 to 1.5 eV too narrow, and can close."], "caution": "Some of these results are doubtful; see the notes after them.", "values": {"gap_slope_with_pressure_meV_per_GPa": null, "gap_slope_with_log_volume_eV": null, "least_direct_gap_slope_with_log_volume_eV": null, "hydrostatic_bulk_modulus_GPa": 113}, "structure": {"cell": {"a": 4.976, "b": 5.868, "c": 10.822, "beta": 114.97}, "sites": [["Lu", "2e", 0, 0.1796, 0.25], ["Cu", "2f", 0.5, 0.7891, 0.25], ["W", "4g", 0.2358, 0.3228, 0.986], ["O", "4g", 0.1569, 0.4081, 0.6125], ["O", "4g", 0.2179, 0.135, 0.1132], ["O", "4g", 0.2714, 0.1303, 0.8645], ["O", "4g", 0.3413, 0.3891, 0.4031]], "relaxed_in": "r²SCAN", "starting_structure": "a measured one from the Crystallography Open Database"}, "ground_state": {"method": "r²SCAN", "program": "dft", "energy_above_hull_meV_per_atom": 5, "band_gap_eV": 1.11, "band_gap_with_spin_orbit_eV": 1.08, "magnetic_order": "none"}, "notes_on_the_results": {"notes": ["With 2% less and more volume (steps of 0.02 in ln V), and the shape and atoms relaxed, the pressure changes by +2.37 and −2.17 GPa, which is a bulk modulus of 113 GPa. Each 1% of volume changes a by 0.14%, b by 0.65% and c by 0.28%, and the angles too.", "The r²SCAN gap changes by −30 meV when squeezed and by +42 meV when stretched. Those make no single slope. The squeezed side alone gives a dE/d ln V of 1.52 eV and the stretched side 2.10, and neither counts as a result.", "The least direct gap changes by −26 meV when squeezed and by +38 meV when stretched. Those make no single slope. The squeezed side alone gives a dE/d ln V of 1.32 eV and the stretched side 1.88, and neither counts as a result."]}, "run_times": {"this_property": ["r²SCAN relaxation in a fixed cell, 9 runs (24 atoms, 140 k-points): from 13 s (1 step) to 45 s (6 steps) on 16 vCPUs (AMD EPYC), summing to 5.2 min.", "r²SCAN single point with band energies, 3 runs (24 atoms, 36 k-points): from 13 s (bands at 63 k-points) to 17 s (bands at 59 k-points) on 16 vCPUs (AMD EPYC), summing to 44 s.", "Together these used 94 vCPU-minutes."]}}